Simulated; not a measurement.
{"formula": "MnAl", "space_group": "P4/mmm", "property": "Bader charges", "method": {"name": "r²SCAN, with Bader's analysis of the density", "program": "our DFT code", "known_error": "In our tests on over 100 crystals, our DFT code's and VASP's mean charges of an element differed by 0.01 e in the median, and by about 0.3 e at most, in perchlorates, where our DFT code's match a calculation with all the electrons."}, "notes": ["A Bader charge is not an oxidation state: in a salt it's usually smaller, and in an alloy it also counts how the atoms share the space.", "Our own script averages the atoms' charges, and gives any maximum of the density on a bond between two like atoms of a non-metal or metalloid to those atoms.", "Electrons between the atoms, as in an electride, count as an atom's unless the density has a maximum there.", "The remaining notes are on the crystal's structure and ground state.", "r²SCAN can give a metal moments that are too large, or that the real one lacks, and can choose the wrong order.", "r²SCAN's large moments on Mn made several metals' volumes over 5% too large in our tests."], "caution": "The crystal's structure or ground state is in some doubt; see the notes after the results.", "structure": {"cell": {"a": 2.784, "c": 3.583}, "sites": [["Mn", "1a", 0, 0, 0], ["Al", "1d", 0.5, 0.5, 0.5]], "relaxed_in": "r²SCAN", "starting_structure": "a calculated one from the Materials Project"}, "values": {"mean_charges_e": {"Mn": -0.5, "Al": 0.5}, "mean_basin_volumes_Å3": {"Mn": 15.7, "Al": 12.1}}, "ground_state": {"method": "r²SCAN", "program": "our DFT code", "energy_above_hull_meV_per_atom": 0, "magnetic_order": "antiferromagnetic"}, "notes_on_the_results": {"notes": ["The remaining notes are on the crystal's structure and ground state.", "The crystal's relaxation began in space group Pm-3m with 2 atoms in the primitive cell, and didn't keep that symmetry.", "Against the structure on which the magnetic orders were first compared, the lowest one's relaxation strains the crystal by up to 16.7%."]}, "run_times": {"this_property": ["Our DFT code, r²SCAN single point with Bader charges (4 atoms, 4,096 k-points, spin-polarised): 18 s on 4 vCPUs (AMD EPYC)."]}}